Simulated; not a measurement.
{"formula": "Ba2MgGa7", "space_group": "P-4m2", "property": "orbital make-up of the electronic states", "method": {"name": "r²SCAN, with Löwdin's projections of the states", "program": "our DFT code", "known_error": "In our tests on 61 crystals, our DFT code and VASP agreed within 0.05 eV on a centre and 1 point on a share nine times in ten, but another choice of orbitals often changes a share by 10 to 60% of itself, and typically moves a centre by 0.1 eV, or by 0.3 for an early metal's d and 0.7 for a metal's p."}, "notes": ["Our DFT code projects the states on free atoms' orbitals, made orthogonal by Löwdin's method, and our own script averages over energy, so counts and shares are approximate.", "A shell's centre is the mean energy of the middle 80% of its filled states, over all its element's atoms, and its marks are the means around their 10% and 90% points. Its count includes its share of the bonds, so a formally empty shell has one too.", "Energies are from the Fermi level, and states are counted down to −17 eV. A shell may have gaps between its marks, so its centre is a mean and needn't be a level. Weight in a distant band can pull a mark far out, and the centre too.", "Densities of states are of both spins, and are converged to about 5%, except beside narrow peaks and in dips. Those at the Fermi level are averaged over about 0.1 eV, so beside a steep edge they take in its tail.", "The rest of the states lies in shells that aren't named, such as most elements' outer s, or in no orbital, as between the atoms. Most metals' empty p shells aren't projected on, so their neighbours' counts and shares take in part of that weight.", "The empty d shell of Ba is projected on for the shares, and not for the counts.", "The d shell of Ba is wide enough to take in part of the neighbours' states, so its weight at the Fermi level can be too high.", "These states are calculated without spin–orbit coupling, which would split Ba 5p."], "values": {"filled_shells": {"Ba 5p": {"electrons_per_atom": 5.9, "centre_eV": -13.61, "lower_mark_eV": -13.8, "upper_mark_eV": -12.4}, "Ga 4s": {"electrons_per_atom": 1.2, "centre_eV": -6.32, "lower_mark_eV": -9.1, "upper_mark_eV": -2.6}, "Ga 4p": {"electrons_per_atom": 2.4, "centre_eV": -2.88, "lower_mark_eV": -8.3, "upper_mark_eV": -0.6}}, "states_at_the_fermi_level_per_eV_per_atom": 0.27, "mean_states_per_eV_per_atom_in_ranges_from_the_fermi_level": {"−1.5 to 0 eV": 0.43, "−0.3 to 0 eV": 0.26, "0 to 0.3 eV": 0.26, "0 to 1.5 eV": 0.35}, "shares_at_the_fermi_level_percent": {"Ga 4p": 66, "Ba 5d": 19, "Ga 4s": 9, "the rest": 6}, "states_at_the_fermi_level_per_eV_per_atom_of_its_element": {"Ba 5d": 0.25, "Ga 4s": 0.036, "Ga 4p": 0.25}}, "structure": {"cell": {"a": 4.553, "c": 11.084}, "sites": [["Ba", "2g", 0, 0.5, 0.2598], ["Mg", "1a", 0, 0, 0], ["Ga", "1b", 0.5, 0.5, 0], ["Ga", "1c", 0.5, 0.5, 0.5], ["Ga", "1d", 0, 0, 0.5], ["Ga", "2g", 0, 0.5, 0.6263], ["Ga", "2g", 0, 0.5, 0.8624]], "relaxed_in": "r²SCAN", "starting_structure": "a calculated one from the Alexandria database"}, "ground_state": {"method": "r²SCAN", "program": "our DFT code", "energy_above_hull_meV_per_atom": 0, "magnetic_order": "none"}, "notes_on_the_results": {"notes": ["Within 1.5 eV of the Fermi level the density of states, per eV and atom and averaged over about 0.1 eV, is highest (0.60) at the lower end of that range. Within 1.5 eV of the Fermi level it is lowest (0.12) at +0.30 eV."]}, "run_times": {"this_property": ["Our DFT code, r²SCAN single point with density of states, 2 runs (10 atoms, 256 k-points, 1,350-point k-mesh for the density of states): 31 to 34 s each on 16 vCPUs (AMD EPYC).", "Of these, the runs added for the analysis of the shells (methods run: r²SCAN) used 9.1 vCPU-minutes.", "Of these, the runs added for the analysis of the Fermi level (methods run: r²SCAN) used 8.3 vCPU-minutes.", "A calculation may also rest on runs that weren't added for it."]}}